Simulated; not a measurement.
{"formula": "VMoC", "space_group": "P3m1", "property": "optical response and colour of a metal", "method": {"name": "r²SCAN", "program": "dft", "known_error": "In our tests on 21 metals, its reflectance near 633 nm missed the measured one by 4 percentage points in the median, but by 19 to 28 in copper, TiN and AuAl₂, and in an earlier test by 38 in VN."}, "notes": ["The spectrum is that of independent particles, without local fields or spin–orbit coupling. The free electrons' damping isn't calculated, but taken as 0.1 eV. The transitions between bands are smeared by 0.1 eV, and their lifetimes, which would smooth peaks and dips, are left out.", "A reflectance is a flat surface's at normal incidence, and the colour is that of its mirror reflection in daylight. They and ε are means over polarisations. The film is free-standing and has that mean ε, and the sunlight is AM1.5G. The sphere is far smaller than the wavelength, and a value for a range is a mean over photon energy. The dip is the lowest clear local minimum from 390 to 750 nm, and its place is only rough.", "The lowest plasmon is taken as the first energy at which ε₁ rises through zero with an ε₂ under 2, or under 5 if that zero is sharp. The strongest peak of energy loss can lie far higher. Over 8 eV ε₁ often grazes zero, so the plasmon can be many eV wide, and another zero could have counted. Its energy hasn't been tested against measurement."], "structure": {"cell": {"a": 2.97, "c": 4.562}, "sites": [["V", "1a", 0, 0, 0], ["Mo", "1b", "1/3", "2/3", 0.4963], ["C", "1c", "2/3", "1/3", 0.766]], "relaxed_in": "r²SCAN", "starting_structure": "a calculated one from the Alexandria database"}, "values": {"unscreened_plasma_energy_of_free_electrons_eV": 5.24, "least_unscreened_plasma_energy_over_polarisations_eV": 4.96, "polarisation_of_plasmon_and_onset": "along c", "lowest_plasmon_eV": 11.08, "interband_onset_eV": null, "reflectance_percent": {"450 nm": 56, "550 nm": 54, "633 nm": 53, "650 nm": 54}, "permittivity_at_633_nm": {"ε1": 4.3, "ε2": 23}, "dip_in_reflectance": {"wavelength_nm": 580, "reflectance_percent": 52}, "interband_ε2": {"0.5 eV": 29, "0.75 eV": 24, "1 eV": 34, "1.25 eV": 41, "1.5 eV": 32, "2 eV": 22, "3 eV": 22, "5 eV": 10}, "colour_CIELAB": {"L*": 78, "a*": -1, "b*": -2, "C*": 3}, "sunlight_absorbed_by_an_opaque_piece_percent": 41, "daylight_through_a_10_nm_film_percent": 18, "width_of_hyperbolic_range_eV": 0.0, "absorption_of_a_small_sphere_in_water_um2_per_um3": {"400 to 700 nm": 10, "700 to 1350 nm": 4.1}, "mean_interband_ε2_from_800_to_2500_nm": 32}, "ground_state": {"method": "r²SCAN", "program": "dft", "energy_above_hull_meV_per_atom": 72, "magnetic_order": "none"}, "notes_on_the_results": {"notes": ["The free electrons' plasma energy is 5.24 eV (5.0 across c and 5.8 along c). The plasmon is given for light polarised along c, where the crystal conducts best. That polarisation's ε₁ first rises through zero at 1.60 eV, but with an ε₂ of 20 that is too damped to count as a plasmon. The lowest zero that is sharp, or has little loss, is the plasmon at 11.08 eV.", "Up to 8 eV, the mean ε₂ of the transitions between bands has local peaks of 42 at 1.2 eV, 27 at 2.4 eV and 9.9 at 6.5 eV. For light polarised along c, the ε₂ of the transitions between bands is already over 1 at 0.3 eV, the lowest energy that is looked at, so no onset is given. A clear window, in which it stays under 1 just above the plasmon, is looked for only where the plasmon lies under 5 eV.", "The absorption of a small sphere of it in water has no strong, clear peak between 0.5 and 5 eV, but rises to 52 μm² per μm³ by 5 eV. The sphere's plasmon needs ε₁ near −3.5 and a small ε₂.", "From 0.75 eV to 1.60 eV, ε₁ is negative for one polarisation and positive for another, and that is the widest of several such stretches. But to count as hyperbolic it has to be larger in size than ε₂ in both, and no such range is 0.05 eV wide. Within that stretch it comes nearest at 0.84 eV, where ε is 12 + 29i across c and −15 + 37i along c."]}, "run_times": {"this_property": ["r²SCAN single point with independent-particle optics (3 atoms, 2,250 k-points, 23 empty bands): 2.3 min on 4 vCPUs (AMD EPYC)."]}}